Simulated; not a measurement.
{"formula": "Ca2CoO4", "space_group": "P2_1/c", "property": "electric field gradients and quadrupole couplings", "method": {"name": "r²SCAN+U (U = 2.3 eV on Co)", "program": "dft", "known_error": "In our tests on 74 crystals, none a known magnet or with a U, 83 quadrupole couplings lay typically 10% from the measured ones, but small ones can be far off, and in four salts with nearly degenerate d orbitals Fe's Mössbauer splittings were mostly 1.6 to 3 times too large."}, "notes": ["The gradients are for atoms at rest. Vzz is the tensor's principal value of largest size. A coupling is the size of eQVzz/h, for the isotope's tabulated quadrupole moment Q (Stone, IAEA, INDC(NDS)-0833, 2021). A site's number counts its element's sites in the structure's order.", "The gradients are those of the magnetic state, whose order, uneven filling of the orbitals or slight distortion can give a site a gradient or an asymmetry that the structure's symmetry forbids. Where it makes a site's atoms differ, the largest is given. An NQR line leaves out the hyperfine field of that order, which would split it.", "The remaining notes are on the crystal's structure and ground state.", "In our tests on oxides, the gap in r²SCAN with a U missed measured ones by 0.5 eV on average, and was about as often too wide as too narrow.", "r²SCAN+U can choose the wrong magnetic order, or give one to a crystal that really has none."], "caution": "The crystal's structure or ground state is in some doubt; see the notes after the results.", "values": {"sites": {"Ca1": {"Vzz_1e21_V_per_m2": 2.87, "asymmetry": 0.51, "isotope": "43Ca", "quadrupole_coupling_size_MHz": 2.83, "highest_NQR_line_MHz": 0.59}, "Ca2": {"Vzz_1e21_V_per_m2": -2.17, "asymmetry": 0.64, "isotope": "43Ca", "quadrupole_coupling_size_MHz": 2.14, "highest_NQR_line_MHz": 0.438}, "Co": {"Vzz_1e21_V_per_m2": 4.72, "asymmetry": 0.35, "Vzz_axis": "at 85° to its shortest bond (to O)", "isotope": "59Co", "quadrupole_coupling_size_MHz": 47.9, "highest_NQR_line_MHz": 10.1}, "O1": {"Vzz_1e21_V_per_m2": 4.11, "asymmetry": 0.3, "isotope": "17O", "quadrupole_coupling_size_MHz": 2.54, "highest_NQR_line_MHz": 0.75}, "O2": {"Vzz_1e21_V_per_m2": 2.87, "asymmetry": 0.7, "isotope": "17O", "quadrupole_coupling_size_MHz": 1.78, "highest_NQR_line_MHz": 0.494}, "O3": {"Vzz_1e21_V_per_m2": 3.83, "asymmetry": 0.33, "isotope": "17O", "quadrupole_coupling_size_MHz": 2.37, "highest_NQR_line_MHz": 0.698}, "O4": {"Vzz_1e21_V_per_m2": 3.64, "asymmetry": 0.69, "isotope": "17O", "quadrupole_coupling_size_MHz": 2.25, "highest_NQR_line_MHz": 0.627}}}, "structure": {"cell": {"a": 5.667, "b": 6.899, "c": 10.365, "beta": 115.63}, "sites": [["Ca", "4e", 0.0041, -0.0021, 0.2992], ["Ca", "4e", 0.2835, 0.6467, 0.564], ["Co", "4e", 0.3597, 0.2185, 0.5832], ["O", "4e", 0.1344, 0.1547, 0.1351], ["O", "4e", 0.2603, 0.5246, 0.0522], ["O", "4e", 0.2932, 0.1562, 0.9187], ["O", "4e", 0.3026, 0.7403, 0.7928]], "relaxed_in": "r²SCAN+U (U = 2.3 eV on Co)", "starting_structure": "a guess, made by putting other elements into another crystal's structure, and relaxing or resizing it with learned potentials"}, "ground_state": {"method": "r²SCAN+U", "program": "dft", "energy_above_hull_meV_per_atom": 69, "magnetic_order": "antiferromagnetic"}, "notes_on_the_results": {"notes": ["By Löwdin's projections, Co's d orbitals hold 6.89 electrons, and dxy + dx²−y² − (dxz + dyz)/2 − dz² is +0.04, with z along the axis of Vzz. These counts move charge from anions to cations, so they compare only between sites with like neighbours, and to about 0.03 electron. A positive imbalance makes Vzz more positive, but uneven p orbitals, which aren't counted, often outweigh it.", "The remaining notes are on the crystal's structure and ground state.", "Another structure of this formula, one built by analogy with a form of Ca₂MnO₄, in space group I4_1/acd, lies 19 meV per atom below the crystal.", "A non-collinear magnetic order, of which none was calculated, is likely to be lower."]}, "run_times": {"this_property": ["r²SCAN+U single point with electric field gradients (56 atoms, 60 k-points, spin-polarised): 87 s on 16 vCPUs (AMD EPYC).", "r²SCAN+U single point (56 atoms, 60 k-points, spin-polarised): 2.0 min on 16 vCPUs (AMD EPYC).", "Together these used 55 vCPU-minutes."]}}